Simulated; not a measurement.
{"material": "amorphous SiO₂/largely crystalline HfO₂ with an oxide layer of Sn, at 10.9×10¹⁴ cations/cm²", "family": "thinner and thicker dipole layers between amorphous silica and largely crystalline hafnia", "design": {"dopant": "Sn", "codopant": null, "share": 50, "cations": 12}, "added_cations_1e14_per_cm2": {"Sn": 10.88}, "method": "Learned potentials made this structure. NEP89 quenched the two films, and PET-MAD relaxed them, and then, with every mass set to 25 u, melted the middle of the stack at 5000 K, held it at 3200 K for 4.5 ps, cooled it to 1400 K in 9 ps and then to 100 K, and relaxed it. r²SCAN at 500 eV (PAW, Γ point, dipole correction) then relaxed it for up to 12 steps, towards 0.12 eV/Å. Atoms tagged 0 stayed where the potentials put them, and those tagged 2 moved as one body. The undoped stacks' and crystalline oxides' values were calculated beforehand in the DFT code, with the same PAW files. A threshold shift is the vacuum step of a blank, which is the same stack with a layer of HfO₂, less this stack's. The blank's layer has as many cations as this one. What HSE06 adds to the blank is taken from a blank with eight. No cell was tested for whether bonds still join the silica to the hafnia.", "check_against_measurements": "At this dose the method failed its check. With La, Al and Y, mean shifts from the blank were 0.37 V off, where predicting no shift gives 0.29, though the three came out in the measured order. From the stack with no layer, which wasn't the check's zero, they were 0.20 V off. The measured values were interpolated or scaled from other doses, and the other elements and quantities are unchecked at this one. No measured shift was compared for Sn.", "limits": "There is no silicon channel, gate metal or fixed charge, and the layer was put at the interface by hand. The potentials have no explicit long-range electrostatics. PET-MAD's energies favour large dipoles more than r²SCAN's do, so it probably exaggerates differences between layers. The slab's free faces can set its gap. The melt's height is fixed by an assumed volume for each oxide, which the added thickness mostly repeats.", "note": "This is one small glass. Its step scatters from glass to glass by 0.6 to 1.2 V, depending on the layer, so only the mean of many is a prediction. A state's shares are as the DFT code divides it among the atoms, and another division would give other shares.", "zero_of_the_shifts": "The blank only adds HfO₂ to HfO₂, which should shift nothing, yet its vacuum step lies 0.41 ± 0.05 V from that of the stack with no layer, for an unknown cause. So the zero of these shifts is unsure by about that much, and those from the blank were mostly more negative than the measured ones.", "threshold_shift_of_all_cells_V": {"mean": 0.073, "standard_error": 0.07, "cells": 122, "mean_from_the_stack_with_no_layer": 0.473}, "r2SCAN": {"vacuum_step_hafnia_less_silica_eV": -3.236, "slab_gap_eV": 1.946, "highest_filled_state_shares": {"O": 0.97, "Si": 0.03, "Hf": 0.0, "Sn": 0.01}, "lowest_empty_state_shares": {"O": 0.59, "Si": 0.0, "Hf": 0.09, "Sn": 0.32}, "threshold_shift_V": 1.345, "largest_force_left_eV_per_angstrom": 0.114, "dopants": {"Sn": {"effective_coordination_number": 4.99, "oxygen_bond_angstrom": 2.028, "share_of_its_oxygens_on_Si": 0.17, "share_of_its_oxygens_on_Hf": 0.71}}, "Si_O_Si_bridges": 43, "oxygens_on_one_Si": 10, "O_O_bonds": 0}, "structure_from_the_learned_potentials": {"cell_angstrom": [10.5, 10.5, 31.0], "elements": "O Si O O O O O O Si Si O O O Si O O O Si O O Si O O O Si Si O Si Si Si Si O O O O O O Si Si O Si O Si O O O O O Si Si O O O Si O O O Si O O Si O Si O O Si Si O O O O O Hf O O O Hf O O O O O O O O O Hf O Hf O O O O O O O Hf O O O O O Hf O Hf O O O Hf O Hf Hf Hf O O O Hf O Hf Hf O O O Hf Hf O Hf O Hf O O Hf O O O Hf O Hf Hf Hf O Hf O O O O O O O Sn O O O O Sn O O Sn O O O Sn Sn O Sn Sn O O O Sn O Sn O Sn Sn O O O O Sn", "tags": "110000110001111101010001101100011000100010010101110001001001010101101000212111222211222212122122111221111212222212121111211221222122111112122111111111111111111111111111111111111111", "positions_angstrom": [[10.169, 6.712, 11.974], [0.864, 1.013, 9.53], [7.84, 9.416, 5.871], [8.157, 5.403, 7.66], [1.144, 0.239, 6.118], [3.814, 4.537, 5.858], [6.255, 9.838, 13.688], [6.75, 0.81, 9.916], [5.002, 1.686, 6.393], [2.759, 5.348, 6.821], [5.724, 2.92, 5.647], [4.315, 10.446, 9.912], [3.134, 10.303, 12.404], [3.152, 9.82, 10.887], [5.412, 7.081, 12.516], [6.103, 8.624, 10.462], [7.448, 3.324, 9.169], [10.055, 5.21, 11.397], [1.737, 1.59, 8.24], [4.916, 1.811, 12.736], [8.158, 5.497, 6.033], [0.932, 2.723, 5.92], [3.029, 6.828, 6.239], [9.152, 5.076, 10.044], [9.843, 8.304, 12.002], [9.995, 9.21, 8.923], [9.819, 8.682, 10.421], [1.556, 3.214, 11.409], [6.322, 9.556, 6.437], [4.019, 7.942, 6.855], [8.679, 4.283, 8.711], [5.188, 6.043, 10.234], [8.353, 8.552, 12.625], [1.177, 5.092, 6.72], [6.14, 9.698, 8.055], [0.122, 8.522, 5.875], [1.792, 3.544, 13.037], [4.744, 5.787, 8.717], [5.435, 4.437, 6.102], [9.903, 0.354, 8.973], [5.026, 7.504, 11.011], [5.652, 0.36, 5.777], [0.051, 3.935, 6.498], [5.099, 6.771, 15.904], [9.838, 3.474, 7.892], [5.368, 3.03, 10.378], [8.956, 8.503, 7.911], [1.746, 10.343, 10.251], [3.147, 4.35, 13.591], [6.263, 2.245, 9.309], [4.578, 7.365, 8.292], [5.369, 8.294, 6.023], [9.338, 4.465, 5.544], [7.774, 9.25, 13.974], [8.583, 6.984, 5.633], [2.973, 9.179, 6.764], [0.532, 2.131, 10.692], [1.333, 9.26, 6.722], [5.412, 1.902, 7.939], [4.212, 4.332, 12.374], [9.041, 8.372, 6.289], [8.889, 10.128, 14.696], [1.845, 1.586, 6.62], [0.353, 9.166, 12.942], [5.596, 4.886, 7.664], [4.42, 2.879, 11.651], [5.845, 9.984, 9.614], [3.397, 1.702, 6.21], [2.927, 5.874, 14.122], [3.217, 5.222, 8.404], [0.969, 8.95, 8.278], [6.674, 5.241, 5.403], [6.398, 7.668, 25.17], [10.48, 1.765, 14.208], [10.354, 5.93, 25.544], [1.615, 0.642, 19.84], [0.201, 8.017, 17.637], [9.276, 2.456, 21.938], [2.296, 9.426, 25.591], [5.101, 9.417, 25.54], [2.615, 4.17, 23.767], [10.395, 4.181, 23.58], [4.02, 5.862, 22.041], [3.93, 2.536, 21.85], [2.297, 5.92, 25.585], [7.87, 0.671, 23.779], [6.396, 0.669, 25.167], [7.542, 9.422, 25.597], [2.839, 2.367, 20.081], [10.401, 0.673, 23.584], [6.85, 8.738, 18.258], [10.346, 2.433, 25.534], [2.62, 0.671, 23.776], [4.0, 9.352, 21.989], [5.151, 7.663, 23.582], [7.873, 7.676, 23.786], [2.348, 6.037, 19.582], [6.429, 5.975, 21.324], [4.083, 0.573, 20.115], [5.144, 4.167, 23.574], [2.29, 2.425, 25.586], [6.442, 9.074, 21.237], [0.175, 0.762, 21.385], [6.491, 3.752, 19.793], [3.008, 2.378, 16.204], [10.403, 7.687, 23.591], [3.684, 5.769, 17.965], [7.867, 4.177, 23.774], [3.735, 5.92, 24.057], [7.538, 2.422, 25.585], [8.985, 5.926, 24.07], [1.147, 4.174, 25.164], [0.471, 10.435, 14.495], [5.15, 0.664, 23.579], [1.223, 5.984, 21.321], [5.1, 5.913, 25.536], [5.077, 7.536, 21.516], [0.874, 2.182, 17.314], [10.482, 7.719, 21.406], [7.069, 7.323, 16.988], [5.096, 2.421, 25.533], [3.721, 7.656, 20.02], [3.936, 4.393, 20.022], [1.153, 7.676, 25.174], [1.147, 0.674, 25.168], [1.308, 2.481, 21.613], [3.736, 9.421, 24.062], [7.542, 5.918, 25.595], [8.98, 2.426, 24.06], [9.258, 5.872, 21.91], [10.352, 9.434, 25.555], [3.731, 2.421, 24.056], [6.511, 2.35, 21.85], [0.36, 9.931, 16.527], [1.258, 9.421, 21.767], [0.163, 4.177, 21.401], [2.101, 4.334, 16.393], [6.393, 4.17, 25.162], [2.699, 9.467, 20.388], [8.989, 9.426, 24.074], [2.621, 7.673, 23.779], [5.259, 4.127, 21.546], [0.664, 6.002, 18.342], [9.659, 1.487, 19.675], [1.244, 8.035, 19.599], [8.927, 7.487, 19.985], [9.237, 9.551, 21.634], [3.535, 8.197, 10.887], [6.069, 3.867, 16.693], [7.937, 5.748, 20.075], [4.961, 1.284, 15.751], [1.418, 3.966, 19.554], [9.597, 9.597, 18.692], [7.224, 7.999, 14.985], [9.916, 0.824, 17.704], [3.74, 2.66, 18.139], [7.053, 0.671, 19.967], [6.736, 2.174, 15.977], [3.779, 3.474, 14.799], [9.62, 4.294, 16.087], [9.019, 7.24, 17.026], [3.09, 6.198, 16.069], [9.436, 3.387, 14.321], [1.784, 7.578, 16.53], [5.568, 0.536, 21.473], [5.275, 7.927, 14.234], [2.413, 0.888, 14.982], [7.595, 2.735, 14.345], [8.14, 1.628, 17.298], [7.94, 9.337, 19.834], [2.968, 2.608, 10.936], [4.249, 0.383, 13.954], [3.863, 9.104, 14.799], [0.483, 4.174, 17.532], [5.124, 4.349, 18.297], [6.701, 5.924, 18.455], [9.156, 4.167, 19.858], [9.46, 4.282, 12.592], [1.021, 4.665, 10.917], [7.964, 2.42, 20.327]]}, "structure_after_r2SCAN": {"cell_angstrom": [10.5, 10.5, 31.0], "elements": "O Si O O O O O O Si Si O O O Si O O O Si O O Si O O O Si Si O Si Si Si Si O O O O O O Si Si O Si O Si O O O O O Si Si O O O Si O O O Si O O Si O Si O O Si Si O O O O O Hf O O O Hf O O O O O O O O O Hf O Hf O O O O O O O Hf O O O O O Hf O Hf O O O Hf O Hf Hf Hf O O O Hf O Hf Hf O O O Hf Hf O Hf O Hf O O Hf O O O Hf O Hf Hf Hf O Hf O O O O O O O Sn O O O O Sn O O Sn O O O Sn Sn O Sn Sn O O O Sn O Sn O Sn Sn O O O O Sn", "tags": "110000110001111101010001101100011000100010010101110001001001010101101000212111222211222212122122111221111212222212121111211221222122111112122111111111111111111111111111111111111111", "positions_angstrom": [[9.986, 6.697, 12.025], [0.841, 1.024, 9.495], [7.84, 9.416, 5.871], [8.157, 5.403, 7.66], [1.144, 0.239, 6.118], [3.814, 4.537, 5.858], [5.984, 9.826, 13.614], [6.725, 0.798, 9.932], [5.002, 1.686, 6.393], [2.759, 5.348, 6.821], [5.724, 2.92, 5.647], [4.267, 10.438, 9.866], [3.123, 10.002, 12.344], [3.1, 9.735, 10.772], [5.185, 7.07, 12.462], [6.03, 8.631, 10.473], [7.448, 3.324, 9.169], [9.953, 5.215, 11.403], [1.737, 1.59, 8.24], [4.611, 1.796, 12.718], [8.158, 5.497, 6.033], [0.932, 2.723, 5.92], [3.029, 6.828, 6.239], [9.121, 5.1, 10.028], [9.639, 8.275, 11.964], [9.995, 9.21, 8.923], [9.732, 8.658, 10.403], [1.49, 3.218, 11.33], [6.322, 9.556, 6.437], [4.019, 7.942, 6.855], [8.679, 4.283, 8.711], [5.202, 6.017, 10.226], [8.137, 8.532, 12.558], [1.177, 5.092, 6.72], [6.14, 9.698, 8.055], [0.122, 8.522, 5.875], [1.768, 3.38, 12.969], [4.744, 5.787, 8.717], [5.435, 4.437, 6.102], [9.903, 0.354, 8.973], [4.937, 7.49, 10.924], [5.652, 0.36, 5.777], [0.051, 3.935, 6.498], [4.712, 6.612, 15.741], [9.838, 3.474, 7.892], [5.381, 2.995, 10.402], [8.956, 8.503, 7.911], [1.696, 10.363, 10.259], [3.024, 4.335, 13.477], [6.266, 2.239, 9.3], [4.578, 7.365, 8.292], [5.369, 8.294, 6.023], [9.338, 4.465, 5.544], [7.479, 9.189, 13.891], [8.583, 6.984, 5.633], [2.973, 9.179, 6.764], [0.467, 2.147, 10.644], [1.333, 9.26, 6.722], [5.412, 1.902, 7.939], [4.163, 4.316, 12.347], [9.041, 8.372, 6.289], [8.585, 10.046, 14.668], [1.845, 1.586, 6.62], [0.143, 9.144, 12.901], [5.596, 4.886, 7.664], [4.322, 2.876, 11.575], [5.811, 9.986, 9.596], [3.397, 1.702, 6.21], [2.616, 5.866, 13.868], [3.217, 5.222, 8.404], [0.969, 8.95, 8.278], [6.674, 5.241, 5.403], [5.881, 7.407, 24.86], [10.175, 1.709, 14.114], [9.837, 5.668, 25.234], [1.158, 0.398, 19.552], [-0.232, 7.783, 17.397], [8.758, 2.217, 21.633], [1.779, 9.164, 25.281], [4.584, 9.156, 25.23], [2.098, 3.909, 23.457], [9.878, 3.92, 23.271], [3.495, 5.623, 21.725], [3.417, 2.325, 21.547], [1.78, 5.659, 25.275], [7.354, 0.41, 23.47], [5.88, 0.407, 24.857], [7.026, 9.161, 25.287], [2.357, 2.126, 19.791], [9.884, 0.411, 23.274], [6.401, 8.558, 17.97], [9.83, 2.172, 25.225], [2.104, 0.409, 23.466], [3.506, 9.081, 21.686], [4.634, 7.401, 23.272], [7.356, 7.414, 23.476], [1.906, 5.793, 19.341], [5.961, 5.717, 21.113], [3.631, 0.338, 19.839], [4.627, 3.906, 23.264], [1.774, 2.163, 25.276], [5.962, 8.832, 20.962], [-0.299, 0.501, 21.1], [6.098, 3.561, 19.539], [2.57, 2.354, 15.967], [9.886, 7.425, 23.281], [3.19, 5.497, 17.689], [7.35, 3.915, 23.464], [3.218, 5.658, 23.747], [7.021, 2.161, 25.276], [8.468, 5.664, 23.76], [0.63, 3.913, 24.854], [0.184, 10.377, 14.412], [4.633, 0.403, 23.269], [0.718, 5.745, 21.056], [4.583, 5.652, 25.226], [4.602, 7.266, 21.209], [0.439, 2.003, 17.141], [10.017, 7.47, 21.108], [6.639, 7.101, 16.764], [4.579, 2.159, 25.223], [3.265, 7.416, 19.707], [3.53, 4.176, 19.729], [0.636, 7.414, 24.864], [0.63, 0.413, 24.859], [0.81, 2.212, 21.338], [3.219, 9.16, 23.753], [7.026, 5.657, 25.285], [8.464, 2.164, 23.751], [8.743, 5.569, 21.608], [9.836, 9.172, 25.245], [3.214, 2.16, 23.746], [6.012, 2.079, 21.533], [0.077, 9.748, 16.397], [0.781, 9.17, 21.472], [-0.314, 3.919, 21.101], [1.494, 4.19, 16.071], [5.876, 3.908, 24.852], [2.236, 9.223, 20.087], [8.472, 9.164, 23.765], [2.104, 7.412, 23.469], [4.802, 3.871, 21.257], [0.22, 5.778, 18.128], [9.22, 1.244, 19.417], [0.778, 7.794, 19.345], [8.436, 7.236, 19.747], [8.742, 9.312, 21.359], [3.439, 8.117, 10.666], [5.93, 3.761, 16.608], [7.462, 5.48, 19.832], [4.598, 1.274, 15.624], [0.992, 3.744, 19.328], [9.143, 9.356, 18.432], [6.884, 7.911, 14.847], [9.499, 0.598, 17.466], [3.305, 2.5, 17.872], [6.597, 0.419, 19.674], [6.403, 2.062, 15.78], [3.573, 3.678, 14.879], [9.024, 4.06, 15.964], [8.591, 6.967, 16.826], [2.666, 6.014, 15.826], [9.039, 3.256, 14.149], [1.358, 7.376, 16.303], [5.119, 0.269, 21.167], [4.914, 7.884, 14.151], [2.105, 0.826, 14.785], [7.219, 2.567, 14.107], [7.716, 1.43, 17.154], [7.479, 9.092, 19.553], [2.908, 2.715, 10.767], [4.02, 0.304, 13.878], [3.647, 9.106, 14.903], [-0.047, 3.973, 17.315], [4.71, 4.186, 18.024], [6.145, 5.809, 18.319], [8.731, 3.933, 19.511], [9.299, 4.255, 12.536], [0.947, 4.706, 10.997], [7.505, 2.166, 19.983]]}, "run_times": ["melt and quench of 2 cells with the learned potential PET-MAD, 64 runs (180 atoms): 2,368 to 6,278 s each on 4 vCPUs (AMD EPYC, Intel Xeon).", "r²SCAN relaxation, 126 runs (180 atoms): 95 to 953 s each on 16 vCPUs (AMD EPYC, Intel Xeon).", "HSE06 single point, 4 runs (180 atoms): 495 to 912 s each on 16 vCPUs (AMD EPYC, Intel Xeon)."]}